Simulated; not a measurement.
{"formula": "Fe2Ni6Rh", "space_group": "C2/m", "property": "relaxed structure and formation energy", "method": {"name": "r²SCAN", "program": "dft", "known_error": "On magnetic metals in our tests, it missed measured formation enthalpies by 0.08 eV per atom and volumes by 2% on average. Its competing phases and elements may have used any of our builds. Put on one zero, their energies agreed within 0.13 meV per atom in nine of ten, but about one magnetic run in fifty ended in another state."}, "notes": ["A learned potential took the relaxation's first steps, and DFT finished it. No distortion of lower symmetry was looked for, except any that an order of spins or orbitals brings, so the crystal may be unstable against one.", "The hull is built from a list of measured and predicted phases of these elements, in the same method. Most of those were relaxed by a learned potential and then loosely by DFT, which in a few left the potential's cell as it was.", "In our tests the cohesive energies of 22 transition metals missed by 0.4 eV per atom on average, and a compound carries its elements' errors in proportion.", "The states at the Fermi level are averaged over about 0.1 eV.", "A label such as Ni1 counts that element's sites, in the structure's order.", "The formation energy is relative to ferromagnetic bcc Fe, ferromagnetic fcc Ni and fcc Rh.", "Our list of phases has no other structure of this formula, so none was compared.", "r²SCAN puts the magnetic metals Cr, Fe and Co too low in energy beside many of their compounds, so one that has been made can seem unstable, most of all where that element is among its competing phases. In our tests, the formation energies of CoSb, Co₂P, Zr₂Co, HfCo₂, FeGe, FeSi and Cr₃Si lay about 0.1 to 0.2 eV per atom above measured ones, but those of Pt's alloys with Cr or Fe (CrPt₃, FePt, FePt₃ and Fe₃Pt) lay about as far below.", "The calculation leaves out spin–orbit coupling, which is strong on Rh, and can change or remove the moments, and with them the order and any gap.", "r²SCAN can give a metal moments that are too large, or that the real one lacks, and can choose the wrong order."], "values": {"formation_energy_eV_per_atom": -0.083, "energy_above_hull_meV_per_atom": 38, "cohesive_energy_eV_per_atom": 4.83, "band_gap_eV": 0.0, "states_at_fermi_level_per_eV_per_atom": 0.7, "unenhanced_sommerfeld_coefficient_mJ_per_K2_per_mol_of_atoms": 1.65, "density_g_per_cm3": 9.28, "volume_Å3_per_atom": 11.27, "magnetic_order": "ferromagnetic", "kind_of_order_is_decided_in_this_method": true, "net_moment_μB_per_formula_unit": 11.26, "dimensions_of_bonding": 3, "is_polar": false, "nearest_neighbours_Å": {"Ni–Ni": 2.44, "Fe–Ni": 2.45, "Ni–Rh": 2.53}, "neighbours": {"Fe": "10 Ni at 2.45 to 2.59 Å and 2 Rh at 2.55 Å [cuboctahedron]", "Ni1": "8 Ni at 2.44 to 2.54 Å, 3 Fe (1 at 2.48 and 2 at 2.55 Å) and 1 Rh at 2.56 Å [cuboctahedron]", "Ni2": "5 Ni (3 at 2.51 and 2 at 2.54 Å), 4 Fe (2 at 2.51, 1 at 2.56 and 1 at 2.59 Å) and 3 Rh at 2.53 Å [cuboctahedron]", "Ni3": "3 Fe (1 at 2.45 and 2 at 2.48 Å) and 9 Ni at 2.47 to 2.54 Å [cuboctahedron]", "Rh": "8 Ni (6 at 2.53 and 2 at 2.56 Å) and 4 Fe at 2.55 Å [cuboctahedron]"}, "shortest_distances_of_other_pairs_Å": {"Fe–Fe": 3.55, "Rh–Rh": 3.55}, "lowest_mixture_of_other_formulas": [{"formula": "Fe2Ni5Rh", "space_group": "Pbam", "share_of_atoms": 0.808, "formation_energy_eV_per_atom": -0.136, "structure_is_from": "Alexandria"}, {"formula": "FeNi8", "space_group": "I4/mmm", "share_of_atoms": 0.182, "formation_energy_eV_per_atom": -0.06, "structure_is_from": "Alexandria"}, {"formula": "Rh", "share_of_atoms": 0.01}], "energy_above_that_mixture_meV_per_atom": 38}, "structure": {"cell": {"a": 8.013, "b": 3.548, "c": 7.552, "beta": 109.14}, "sites": [["Fe", "4i", 0.3276, 0, 0.7699], ["Ni", "4i", 0.0005, 0, 0.6616], ["Ni", "4i", 0.3344, 0, 0.1152], ["Ni", "4i", 0.3349, 0, 0.4475], ["Rh", "2a", 0, 0, 0]], "relaxed_in": "r²SCAN", "before_relaxation": {"source": "a calculated one from the Alexandria database", "space_group": "C2/m", "cell": {"a": 8.069, "b": 3.586, "c": 7.607, "beta": 109.02}, "sites": [["Fe", "4i", 0.3277, 0, 0.7688], ["Ni", "4i", 0.0008, 0, 0.663], ["Ni", "4i", 0.3342, 0, 0.1147], ["Ni", "4i", 0.3347, 0, 0.4472], ["Rh", "2a", 0, 0, 0]]}}, "run_times": {"relaxation_and_ground_state": ["The learned potential PET-OMat, first guess at the structure, which DFT may not use (9 atoms): 7 s on 4 vCPUs (AMD EPYC).", "r²SCAN single point, 2 runs (9 atoms): 13 s (98 k-points, spin-polarised) and 16 s (480 k-points, light settings) on 4 vCPUs (AMD EPYC).", "r²SCAN single point, 19 runs (spin-polarised): from 6 s (9 atoms, 512 k-points, light settings) to 67 s (18 atoms, 240 k-points, light settings) on 16 vCPUs (AMD EPYC), summing to 8.5 min.", "r²SCAN relaxation, 3 runs (spin-polarised): from 19 s (9 atoms, 384 k-points, 4 steps) to 49 s (18 atoms, 192 k-points, 6 steps) on 16 vCPUs (AMD EPYC), summing to 92 s.", "r²SCAN single point with band energies, 2 runs (9 atoms, 864 k-points, bands at 307 k-points, spin-polarised): 27 to 30 s each on 16 vCPUs (AMD EPYC).", "Together these used 3.0 vCPU-hours."]}}